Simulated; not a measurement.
{"formula": "BaSb2Xe5F22", "space_group": "Fmmm", "property": "shifts of the vibrations at Γ with pressure", "method": {"name": "harmonic modes at Γ, from force constants by perturbation theory in r²SCAN, in cells with 2% less and more volume, with the shape and atoms relaxed", "program": "The DFT code, with our own scripts for the modes and their slopes", "known_error": "In our tests on 14 insulators without moments, half of 62 measured slopes, all under 10 cm⁻¹ per GPa, were met within 0.4, and nine in ten within 1.1."}, "notes": ["A Grüneisen parameter is −d ln ν/d ln V, and a slope is that times the frequency over the bulk modulus, both at zero pressure and 0 K.", "Under 50 cm⁻¹ neither a Grüneisen parameter nor a slope counts as a value, since a small error in the forces can change them much.", "In our tests, two codes' Grüneisen parameters differed by up to 0.15 for lines above 170 cm⁻¹, and mostly by up to 0.4 for those from 90 to 150, and none under 90 was compared. For a line near 90 cm⁻¹ that pressure softens fast, they were −5.9 and −4.4.", "Polar modes are taken at their transverse frequencies.", "Wavevectors q are in the reciprocal axes of the conventional cell.", "The values leave out spin–orbit coupling.", "The remaining notes are on the crystal's structure and ground state.", "The gap of a halide in r²SCAN is typically 25 to 35% too narrow, by our tests."], "caution": "Some of these results are doubtful; see the notes after them.", "structure": {"cell": {"a": 12.271, "b": 13.779, "c": 13.706}, "sites": [["Ba", "4a", 0, 0, 0], ["Sb", "8d", 0.25, 0, 0.25], ["Xe", "4b", 0, 0, 0.5], ["Xe", "8c", 0, 0.25, 0.25], ["Xe", "8e", 0.25, 0.25, 0], ["F", "8h", 0, 0.3544, 0], ["F", "16m", 0, 0.1787, 0.1215], ["F", "16n", 0.1227, 0, 0.1704], ["F", "16o", 0.1838, 0.1162, 0], ["F", "32p", 0.1857, 0.0971, 0.3284]], "relaxed_in": "r²SCAN", "starting_structure": "a measured one from the Crystallography Open Database"}, "values": {"highest_mode_slope_cm-1_per_GPa": 3.2, "highest_mode_gruneisen_parameter": 0.09, "least_gruneisen_parameter_of_modes_from_50_cm-1": -0.03, "modes": [{"frequency_cm-1": 17, "symmetry": "B3g", "allowed_in": "Raman", "gruneisen_parameter": null, "slope_cm-1_per_GPa": null, "kinetic_energy_and_motion": "F 100%; turns SbF₆ groups"}, {"frequency_cm-1": 17, "symmetry": "B2u", "allowed_in": "infrared", "gruneisen_parameter": null, "slope_cm-1_per_GPa": null, "kinetic_energy_and_motion": "Xe 71%, F 25%; shifts XeF₂ groups"}, {"frequency_cm-1": 18, "symmetry": "B1u", "allowed_in": "infrared", "gruneisen_parameter": null, "slope_cm-1_per_GPa": null, "kinetic_energy_and_motion": "Xe 66%, F 26%; shifts XeF₂ groups"}, {"frequency_cm-1": 24, "symmetry": "B1g", "allowed_in": "Raman", "gruneisen_parameter": null, "slope_cm-1_per_GPa": null, "kinetic_energy_and_motion": "F 100%; turns SbF₆ groups"}, {"frequency_cm-1": 31, "symmetry": "B3u", "allowed_in": "infrared", "gruneisen_parameter": null, "slope_cm-1_per_GPa": null, "kinetic_energy_and_motion": "F 41%, Sb 33%, Xe 26%; shifts SbF₆ groups"}, {"frequency_cm-1": 31, "symmetry": "Au", "allowed_in": "neither Raman nor infrared", "gruneisen_parameter": null, "slope_cm-1_per_GPa": null, "kinetic_energy_and_motion": "F 36%, Xe 34%, Sb 30%; shifts SbF₆ groups"}, {"frequency_cm-1": 34, "symmetry": "B1u", "allowed_in": "infrared", "gruneisen_parameter": null, "slope_cm-1_per_GPa": null, "kinetic_energy_and_motion": "Xe 51%, F 27%; shifts XeF₂ groups"}, {"frequency_cm-1": 34, "symmetry": "B2u", "allowed_in": "infrared", "gruneisen_parameter": null, "slope_cm-1_per_GPa": null, "kinetic_energy_and_motion": "Xe 53%, Ba 32%; shifts XeF₂ groups"}, {"frequency_cm-1": 38, "symmetry": "B1u", "allowed_in": "infrared", "gruneisen_parameter": null, "slope_cm-1_per_GPa": null, "kinetic_energy_and_motion": "Xe 43%, F 33%, Sb 24%"}, {"frequency_cm-1": 38, "symmetry": "B3u", "allowed_in": "infrared", "gruneisen_parameter": null, "slope_cm-1_per_GPa": null, "kinetic_energy_and_motion": "Xe 74%, F 19%; shifts XeF₂ groups"}, {"frequency_cm-1": 40, "symmetry": "B3g", "allowed_in": "Raman", "gruneisen_parameter": null, "slope_cm-1_per_GPa": null, "kinetic_energy_and_motion": "F 100%; turns XeF₂ groups"}, {"frequency_cm-1": 46, "symmetry": "Au", "allowed_in": "neither Raman nor infrared", "gruneisen_parameter": null, "slope_cm-1_per_GPa": null, "kinetic_energy_and_motion": "Xe 74%, F 22%; shifts XeF₂ groups"}, {"frequency_cm-1": 49, "symmetry": "B1g", "allowed_in": "Raman", "gruneisen_parameter": null, "slope_cm-1_per_GPa": null, "kinetic_energy_and_motion": "F 100%; turns XeF₂ groups"}, {"frequency_cm-1": 51, "symmetry": "B3u", "allowed_in": "infrared", "gruneisen_parameter": 1.7, "slope_cm-1_per_GPa": 5.1, "kinetic_energy_and_motion": "Xe 58%, F 20%, Ba 16%; shifts XeF₂ groups"}, {"frequency_cm-1": 53, "symmetry": "B2u", "allowed_in": "infrared", "gruneisen_parameter": 2.9, "slope_cm-1_per_GPa": 8.8, "kinetic_energy_and_motion": "Xe 59%, F 24%; shifts XeF₂ groups"}, {"frequency_cm-1": 57, "symmetry": "B2g", "allowed_in": "Raman", "gruneisen_parameter": 2.5, "slope_cm-1_per_GPa": 8.2, "kinetic_energy_and_motion": "F 100%; turns XeF₂ groups"}, {"frequency_cm-1": 59, "symmetry": "B2u", "allowed_in": "infrared", "gruneisen_parameter": 1.7, "slope_cm-1_per_GPa": 5.7, "kinetic_energy_and_motion": "Xe 72%, F 20%; shifts XeF₂ groups"}, {"frequency_cm-1": 67, "symmetry": "B1u", "allowed_in": "infrared", "gruneisen_parameter": 2.6, "slope_cm-1_per_GPa": 9.8, "kinetic_energy_and_motion": "Xe 63%, F 25%; shifts XeF₂ groups"}, {"frequency_cm-1": 68, "symmetry": "B3u", "allowed_in": "infrared", "gruneisen_parameter": 2.2, "slope_cm-1_per_GPa": 8.7, "kinetic_energy_and_motion": "Xe 75%, F 20%; shifts XeF₂ groups"}, {"frequency_cm-1": 68, "symmetry": "B3g", "allowed_in": "Raman", "gruneisen_parameter": 2.4, "slope_cm-1_per_GPa": 9.5, "kinetic_energy_and_motion": "F 100%; turns SbF₆ groups"}, {"frequency_cm-1": 69, "symmetry": "B1u", "allowed_in": "infrared", "gruneisen_parameter": 2.0, "slope_cm-1_per_GPa": 8.0, "kinetic_energy_and_motion": "Xe 47%, Ba 39%"}, {"frequency_cm-1": 74, "symmetry": "B2u", "allowed_in": "infrared", "gruneisen_parameter": 2.7, "slope_cm-1_per_GPa": 11.6, "kinetic_energy_and_motion": "Xe 55%, F 26%, Sb 16%; shifts XeF₂ groups"}, {"frequency_cm-1": 77, "symmetry": "B3u", "allowed_in": "infrared", "gruneisen_parameter": 3.5, "slope_cm-1_per_GPa": 15.5, "kinetic_energy_and_motion": "F 33%, Sb 32%, Xe 31%; shifts SbF₆ groups"}, {"frequency_cm-1": 77, "symmetry": "Au", "allowed_in": "neither Raman nor infrared", "gruneisen_parameter": 2.1, "slope_cm-1_per_GPa": 9.2, "kinetic_energy_and_motion": "Xe 55%, F 27%, Sb 18%; shifts XeF₂ groups"}, {"frequency_cm-1": 79, "symmetry": "B1g", "allowed_in": "Raman", "gruneisen_parameter": 1.0, "slope_cm-1_per_GPa": 4.5, "kinetic_energy_and_motion": "F 100%; turns SbF₆ groups"}, {"frequency_cm-1": 82, "symmetry": "B1g", "allowed_in": "Raman", "gruneisen_parameter": 2.5, "slope_cm-1_per_GPa": 11.8, "kinetic_energy_and_motion": "F 100%; turns XeF₂ groups"}, {"frequency_cm-1": 86, "symmetry": "B2u", "allowed_in": "infrared", "gruneisen_parameter": 3.1, "slope_cm-1_per_GPa": 15.0, "kinetic_energy_and_motion": "Ba 42%, Xe 42%"}, {"frequency_cm-1": 86, "symmetry": "Ag", "allowed_in": "Raman", "gruneisen_parameter": 2.1, "slope_cm-1_per_GPa": 10.3, "kinetic_energy_and_motion": "F 100%; turns SbF₆ groups"}, {"frequency_cm-1": 88, "symmetry": "B2g", "allowed_in": "Raman", "gruneisen_parameter": 1.8, "slope_cm-1_per_GPa": 9.2, "kinetic_energy_and_motion": "F 100%; turns SbF₆ groups"}, {"frequency_cm-1": 102, "symmetry": "B1u", "allowed_in": "infrared", "gruneisen_parameter": 3.6, "slope_cm-1_per_GPa": 21.2, "kinetic_energy_and_motion": "Ba 42%, F 28%, Sb 21%"}, {"frequency_cm-1": 106, "symmetry": "B3u", "allowed_in": "infrared", "gruneisen_parameter": 3.3, "slope_cm-1_per_GPa": 19.8, "kinetic_energy_and_motion": "Ba 63%, F 16%"}, {"frequency_cm-1": 112, "symmetry": "Ag", "allowed_in": "Raman", "gruneisen_parameter": 2.7, "slope_cm-1_per_GPa": 17.4, "kinetic_energy_and_motion": "F 100%; turns XeF₂ groups"}, {"frequency_cm-1": 121, "symmetry": "B3g", "allowed_in": "Raman", "gruneisen_parameter": 1.9, "slope_cm-1_per_GPa": 12.9, "kinetic_energy_and_motion": "F 100%; turns XeF₂ groups"}, {"frequency_cm-1": 127, "symmetry": "B3g", "allowed_in": "Raman", "gruneisen_parameter": 2.5, "slope_cm-1_per_GPa": 18.3, "kinetic_energy_and_motion": "F 100%; turns XeF₂ groups"}, {"frequency_cm-1": 128, "symmetry": "Ag", "allowed_in": "Raman", "gruneisen_parameter": 2.2, "slope_cm-1_per_GPa": 16.6, "kinetic_energy_and_motion": "F 100%; turns XeF₂ groups"}, {"frequency_cm-1": 132, "symmetry": "B2g", "allowed_in": "Raman", "gruneisen_parameter": 1.4, "slope_cm-1_per_GPa": 10.3, "kinetic_energy_and_motion": "F 100%; turns XeF₂ groups"}, {"frequency_cm-1": 135, "symmetry": "B1g", "allowed_in": "Raman", "gruneisen_parameter": 1.7, "slope_cm-1_per_GPa": 13.4, "kinetic_energy_and_motion": "F 100%; turns XeF₂ groups"}, {"frequency_cm-1": 169, "symmetry": "Au", "allowed_in": "neither Raman nor infrared", "gruneisen_parameter": 0.0, "slope_cm-1_per_GPa": -0.2, "kinetic_energy_and_motion": "F 95%; bends SbF₆ groups"}, {"frequency_cm-1": 172, "symmetry": "B2u", "allowed_in": "infrared", "gruneisen_parameter": 0.02, "slope_cm-1_per_GPa": 0.1, "kinetic_energy_and_motion": "F 98%; bends SbF₆ groups"}, {"frequency_cm-1": 173, "symmetry": "B3u", "allowed_in": "infrared", "gruneisen_parameter": -0.02, "slope_cm-1_per_GPa": -0.2, "kinetic_energy_and_motion": "F 99%; bends SbF₆ groups"}, {"frequency_cm-1": 176, "symmetry": "B1u", "allowed_in": "infrared", "gruneisen_parameter": 0.24, "slope_cm-1_per_GPa": 2.5, "kinetic_energy_and_motion": "F 96%; bends SbF₆ groups"}, {"frequency_cm-1": 181, "symmetry": "Au", "allowed_in": "neither Raman nor infrared", "gruneisen_parameter": 0.36, "slope_cm-1_per_GPa": 3.8, "kinetic_energy_and_motion": "F 95%; bends SbF₆ groups"}, {"frequency_cm-1": 183, "symmetry": "B2u", "allowed_in": "infrared", "gruneisen_parameter": 0.66, "slope_cm-1_per_GPa": 6.9, "kinetic_energy_and_motion": "F 97%; bends SbF₆ groups"}, {"frequency_cm-1": 201, "symmetry": "B3u", "allowed_in": "infrared", "gruneisen_parameter": 0.22, "slope_cm-1_per_GPa": 2.6, "kinetic_energy_and_motion": "F 77%, Xe 22%; bends XeF₂ groups"}, {"frequency_cm-1": 203, "symmetry": "Au", "allowed_in": "neither Raman nor infrared", "gruneisen_parameter": 0.27, "slope_cm-1_per_GPa": 3.1, "kinetic_energy_and_motion": "F 82%, Xe 18%; bends XeF₂ groups"}, {"frequency_cm-1": 205, "symmetry": "B1u", "allowed_in": "infrared", "gruneisen_parameter": -0.01, "slope_cm-1_per_GPa": -0.1, "kinetic_energy_and_motion": "F 78%, Xe 22%; bends XeF₂ groups"}, {"frequency_cm-1": 215, "symmetry": "B3u", "allowed_in": "infrared", "gruneisen_parameter": 0.29, "slope_cm-1_per_GPa": 3.5, "kinetic_energy_and_motion": "F 82%, Xe 18%; bends XeF₂ groups"}, {"frequency_cm-1": 219, "symmetry": "B1u", "allowed_in": "infrared", "gruneisen_parameter": 0.29, "slope_cm-1_per_GPa": 3.6, "kinetic_energy_and_motion": "F 82%; bends XeF₂ groups"}, {"frequency_cm-1": 222, "symmetry": "B2u", "allowed_in": "infrared", "gruneisen_parameter": 0.57, "slope_cm-1_per_GPa": 7.3, "kinetic_energy_and_motion": "F 85%; bends XeF₂ groups"}, {"frequency_cm-1": 224, "symmetry": "B1u", "allowed_in": "infrared", "gruneisen_parameter": 0.62, "slope_cm-1_per_GPa": 8.0, "kinetic_energy_and_motion": "F 84%; bends XeF₂ groups"}, {"frequency_cm-1": 227, "symmetry": "B2u", "allowed_in": "infrared", "gruneisen_parameter": 0.61, "slope_cm-1_per_GPa": 8.0, "kinetic_energy_and_motion": "F 85%; bends XeF₂ groups"}, {"frequency_cm-1": 230, "symmetry": "B3u", "allowed_in": "infrared", "gruneisen_parameter": 0.41, "slope_cm-1_per_GPa": 5.4, "kinetic_energy_and_motion": "F 85%; bends XeF₂ groups"}, {"frequency_cm-1": 234, "symmetry": "Au", "allowed_in": "neither Raman nor infrared", "gruneisen_parameter": 0.78, "slope_cm-1_per_GPa": 10.4, "kinetic_energy_and_motion": "F 88%; bends XeF₂ groups"}, {"frequency_cm-1": 268, "symmetry": "B2g", "allowed_in": "Raman", "gruneisen_parameter": 0.01, "slope_cm-1_per_GPa": 0.2, "kinetic_energy_and_motion": "F 100%; bends SbF₆ groups"}, {"frequency_cm-1": 270, "symmetry": "B3u", "allowed_in": "infrared", "gruneisen_parameter": -0.03, "slope_cm-1_per_GPa": -0.5, "kinetic_energy_and_motion": "F 76%, Sb 23%; bends SbF₆ groups"}, {"frequency_cm-1": 272, "symmetry": "Ag", "allowed_in": "Raman", "gruneisen_parameter": 0.05, "slope_cm-1_per_GPa": 0.7, "kinetic_energy_and_motion": "F 100%; bends SbF₆ groups"}, {"frequency_cm-1": 272, "symmetry": "B1g", "allowed_in": "Raman", "gruneisen_parameter": 0.26, "slope_cm-1_per_GPa": 4.1, "kinetic_energy_and_motion": "F 100%; bends SbF₆ groups"}, {"frequency_cm-1": 273, "symmetry": "B2g", "allowed_in": "Raman", "gruneisen_parameter": 0.38, "slope_cm-1_per_GPa": 5.9, "kinetic_energy_and_motion": "F 100%; bends SbF₆ groups"}, {"frequency_cm-1": 274, "symmetry": "B2u", "allowed_in": "infrared", "gruneisen_parameter": 0.05, "slope_cm-1_per_GPa": 0.8, "kinetic_energy_and_motion": "F 75%, Sb 24%; bends SbF₆ groups"}, {"frequency_cm-1": 276, "symmetry": "B3g", "allowed_in": "Raman", "gruneisen_parameter": 0.36, "slope_cm-1_per_GPa": 5.7, "kinetic_energy_and_motion": "F 100%; bends SbF₆ groups"}, {"frequency_cm-1": 277, "symmetry": "B1u", "allowed_in": "infrared", "gruneisen_parameter": 0.2, "slope_cm-1_per_GPa": 3.1, "kinetic_energy_and_motion": "F 78%, Sb 20%; bends SbF₆ groups"}, {"frequency_cm-1": 277, "symmetry": "Ag", "allowed_in": "Raman", "gruneisen_parameter": 0.38, "slope_cm-1_per_GPa": 6.1, "kinetic_energy_and_motion": "F 100%; bends SbF₆ groups"}, {"frequency_cm-1": 279, "symmetry": "Au", "allowed_in": "neither Raman nor infrared", "gruneisen_parameter": 0.01, "slope_cm-1_per_GPa": 0.2, "kinetic_energy_and_motion": "F 76%, Sb 22%; bends SbF₆ groups"}, {"frequency_cm-1": 283, "symmetry": "B3u", "allowed_in": "infrared", "gruneisen_parameter": 0.25, "slope_cm-1_per_GPa": 4.1, "kinetic_energy_and_motion": "F 72%, Sb 28%; bends SbF₆ groups"}, {"frequency_cm-1": 293, "symmetry": "B1u", "allowed_in": "infrared", "gruneisen_parameter": 0.33, "slope_cm-1_per_GPa": 5.5, "kinetic_energy_and_motion": "F 73%, Sb 25%; bends SbF₆ groups"}, {"frequency_cm-1": 461, "symmetry": "B2u", "allowed_in": "infrared", "gruneisen_parameter": 0.12, "slope_cm-1_per_GPa": 3.1, "kinetic_energy_and_motion": "F 76%, Xe 24%; stretches Xe–F antisymmetrically"}, {"frequency_cm-1": 481, "symmetry": "B1u", "allowed_in": "infrared", "gruneisen_parameter": -0.02, "slope_cm-1_per_GPa": -0.6, "kinetic_energy_and_motion": "F 76%, Xe 24%; stretches Xe–F antisymmetrically"}, {"frequency_cm-1": 491, "symmetry": "B3u", "allowed_in": "infrared", "gruneisen_parameter": 0.25, "slope_cm-1_per_GPa": 6.9, "kinetic_energy_and_motion": "F 77%, Xe 22%; stretches Xe–F antisymmetrically"}, {"frequency_cm-1": 493, "symmetry": "B3g", "allowed_in": "Raman", "gruneisen_parameter": 0.1, "slope_cm-1_per_GPa": 2.7, "kinetic_energy_and_motion": "F 100%; stretches Xe–F symmetrically"}, {"frequency_cm-1": 495, "symmetry": "Ag", "allowed_in": "Raman", "gruneisen_parameter": 0.13, "slope_cm-1_per_GPa": 3.7, "kinetic_energy_and_motion": "F 100%; stretches Xe–F symmetrically"}, {"frequency_cm-1": 500, "symmetry": "B2u", "allowed_in": "infrared", "gruneisen_parameter": 0.03, "slope_cm-1_per_GPa": 0.9, "kinetic_energy_and_motion": "F 77%, Xe 23%; stretches Xe–F antisymmetrically"}, {"frequency_cm-1": 501, "symmetry": "Ag", "allowed_in": "Raman", "gruneisen_parameter": 0.24, "slope_cm-1_per_GPa": 6.8, "kinetic_energy_and_motion": "F 100%; stretches Xe–F symmetrically"}, {"frequency_cm-1": 502, "symmetry": "B1g", "allowed_in": "Raman", "gruneisen_parameter": 0.22, "slope_cm-1_per_GPa": 6.5, "kinetic_energy_and_motion": "F 100%; stretches Xe–F symmetrically"}, {"frequency_cm-1": 506, "symmetry": "Ag", "allowed_in": "Raman", "gruneisen_parameter": 0.27, "slope_cm-1_per_GPa": 7.8, "kinetic_energy_and_motion": "F 100%; stretches Xe–F symmetrically"}, {"frequency_cm-1": 526, "symmetry": "B2u", "allowed_in": "infrared", "gruneisen_parameter": 0.16, "slope_cm-1_per_GPa": 4.7, "kinetic_energy_and_motion": "F 77%, Xe 23%; stretches Xe–F antisymmetrically"}, {"frequency_cm-1": 550, "symmetry": "B2g", "allowed_in": "Raman", "gruneisen_parameter": 0.35, "slope_cm-1_per_GPa": 11.0, "kinetic_energy_and_motion": "F 100%; stretches Sb–F antisymmetrically"}, {"frequency_cm-1": 571, "symmetry": "Ag", "allowed_in": "Raman", "gruneisen_parameter": 0.41, "slope_cm-1_per_GPa": 13.4, "kinetic_energy_and_motion": "F 100%; stretches Sb–F antisymmetrically"}, {"frequency_cm-1": 571, "symmetry": "B3g", "allowed_in": "Raman", "gruneisen_parameter": 0.11, "slope_cm-1_per_GPa": 3.6, "kinetic_energy_and_motion": "F 100%; stretches Sb–F antisymmetrically"}, {"frequency_cm-1": 573, "symmetry": "B1g", "allowed_in": "Raman", "gruneisen_parameter": 0.12, "slope_cm-1_per_GPa": 4.0, "kinetic_energy_and_motion": "F 100%; stretches Sb–F antisymmetrically"}, {"frequency_cm-1": 615, "symmetry": "B3u", "allowed_in": "infrared", "gruneisen_parameter": 0.37, "slope_cm-1_per_GPa": 13.0, "kinetic_energy_and_motion": "F 79%, Sb 21%; stretches Sb–F antisymmetrically"}, {"frequency_cm-1": 627, "symmetry": "B1u", "allowed_in": "infrared", "gruneisen_parameter": 0.44, "slope_cm-1_per_GPa": 15.8, "kinetic_energy_and_motion": "F 78%, Sb 21%; stretches Sb–F antisymmetrically"}, {"frequency_cm-1": 633, "symmetry": "B2g", "allowed_in": "Raman", "gruneisen_parameter": 0.17, "slope_cm-1_per_GPa": 6.3, "kinetic_energy_and_motion": "F 100%; stretches Sb–F symmetrically"}, {"frequency_cm-1": 633, "symmetry": "Ag", "allowed_in": "Raman", "gruneisen_parameter": 0.19, "slope_cm-1_per_GPa": 7.0, "kinetic_energy_and_motion": "F 100%; stretches Sb–F symmetrically"}, {"frequency_cm-1": 651, "symmetry": "B3u", "allowed_in": "infrared", "gruneisen_parameter": 0.07, "slope_cm-1_per_GPa": 2.8, "kinetic_energy_and_motion": "F 77%, Sb 22%; stretches Sb–F antisymmetrically"}, {"frequency_cm-1": 651, "symmetry": "B1u", "allowed_in": "infrared", "gruneisen_parameter": 0.09, "slope_cm-1_per_GPa": 3.2, "kinetic_energy_and_motion": "F 77%, Sb 23%; stretches Sb–F antisymmetrically"}, {"frequency_cm-1": 652, "symmetry": "B2u", "allowed_in": "infrared", "gruneisen_parameter": 0.09, "slope_cm-1_per_GPa": 3.3, "kinetic_energy_and_motion": "F 77%, Sb 22%; stretches Sb–F antisymmetrically"}, {"frequency_cm-1": 652, "symmetry": "Au", "allowed_in": "neither Raman nor infrared", "gruneisen_parameter": 0.09, "slope_cm-1_per_GPa": 3.2, "kinetic_energy_and_motion": "F 77%, Sb 23%; stretches Sb–F antisymmetrically"}], "bulk_modulus_GPa": 17, "percent_change_of_axes_for_1_percent_of_volume": {"a": 0.46, "b": 0.34, "c": 0.2}}, "ground_state": {"method": "r²SCAN", "program": "dft", "energy_above_hull_meV_per_atom": 0, "magnetic_order": "none"}, "notes_on_the_results": {"notes": ["The lowest frequency is too near zero to tell whether the crystal would distort, since for such a vibration a real one under 20 cm⁻¹ can't be told from an imaginary one.", "Its harmonic spectrum, by frozen waves, has a mode of 18i cm⁻¹ at the zone-boundary point q = (1, 0, 0), so the crystal may distort at 0 K, and all of this is for the undistorted structure."]}, "run_times": {"this_property": ["r²SCAN relaxation in a fixed cell, 6 runs (30 atoms, 4×4×4 k-mesh): from 14 s (1 step) to 31 s (4 steps) on 16 vCPUs (AMD EPYC), summing to 2.3 min.", "r²SCAN DFPT Γ-point phonons with their ground state, 3 runs (30 atoms, 16 k-points): 80 s to 2.5 min each on 16 vCPUs (Intel Xeon), summing to 5.3 min.", "Together these used 2.0 vCPU-hours."]}}